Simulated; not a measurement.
{"formula": "LaEuPd2", "space_group": "Amm2", "property": "electric field gradients and quadrupole couplings", "method": {"name": "r²SCAN", "program": "our DFT code", "known_error": "In our tests on 74 crystals, none a known magnet or with a U, 83 quadrupole couplings lay typically 10% from the measured ones, but small ones can be far off, and in four salts with nearly degenerate d orbitals Fe's Mössbauer splittings were mostly 1.6 to 3 times too large."}, "notes": ["The gradients are for atoms at rest. Vzz is the tensor's principal value of largest size. A coupling is the size of eQVzz/h, for the isotope's tabulated quadrupole moment Q (Stone, IAEA, INDC(NDS)-0833, 2021). A site's number counts its element's sites in the structure's order.", "Spin–orbit coupling is left out, which can move the gradients at and beside Eu. In our tests it moved some heavy elements' by next to nothing, and Bi's in Bi₂Se₃ by over half.", "We haven't compared a gradient at Eu with measurement, so the known error doesn't cover it.", "The gradients are those of the magnetic state, whose order, uneven filling of the orbitals or slight distortion can give a site a gradient or an asymmetry that the structure's symmetry forbids. Where it makes a site's atoms differ, the largest is given. An NQR line leaves out the hyperfine field of that order, which would split it.", "The remaining notes are on the crystal's structure and ground state.", "r²SCAN puts Eu's filled 4f levels too high, which narrows the gap of a compound of divalent Eu or closes it, and its volume can be 5% too small.", "r²SCAN can choose the wrong magnetic order in a metal."], "caution": "Some of these results are doubtful; see the notes after them.", "values": {"sites": {"La": {"Vzz_1e21_V_per_m2": 2.18, "asymmetry": 0.58, "Vzz_axis": "along c (towards a neighbouring Pd)", "isotope": "139La", "quadrupole_coupling_size_MHz": 10.9, "highest_NQR_line_MHz": 2.25}, "Eu": {"Vzz_1e21_V_per_m2": -0.62, "asymmetry": 0.29, "isotope": "151Eu", "quadrupole_coupling_size_MHz": 13.6, "highest_NQR_line_MHz": 4.02}, "Pd1": {"Vzz_1e21_V_per_m2": -5.07, "asymmetry": 0.47, "isotope": "105Pd", "quadrupole_coupling_size_MHz": 80.9, "highest_NQR_line_MHz": 23.3}, "Pd2": {"Vzz_1e21_V_per_m2": 6.39, "asymmetry": 0.51, "isotope": "105Pd", "quadrupole_coupling_size_MHz": 102, "highest_NQR_line_MHz": 29.2}}}, "structure": {"cell": {"a": 4.521, "b": 4.012, "c": 11.122}, "sites": [["La", "2a", 0, 0, 0], ["Eu", "2b", 0.5, 0, 0.2734], ["Pd", "2a", 0, 0, 0.7187], ["Pd", "2b", 0.5, 0, 0.5524]], "relaxed_in": "r²SCAN", "starting_structure": "a calculated one from the Open Quantum Materials Database"}, "ground_state": {"method": "r²SCAN", "program": "our DFT code", "energy_above_hull_meV_per_atom": 0, "magnetic_order": "ferromagnetic", "kind_of_order_is_decided_in_this_method": false}, "notes_on_the_results": {"notes": ["The gradient at Pd1 and Pd2 is what is left of large parts that cancel. In our repeats of gradients over 0.3 × 10²¹ V/m² that passed our other checks, our DFT code's and VASP's sizes differed by over a quarter at 3 of 36 sites of Pd and 12 of 55 of Pt.", "At Eu, Pd1 and Pd2, a coarser mesh of k-points may change the gradient by up to a quarter, or by 0.04 × 10²¹ V/m² where it is small.", "The remaining notes are on the crystal's structure and ground state.", "The magnetic order is undecided, since the lowest states are too close to rank with confidence."]}, "run_times": {"this_property": ["Our DFT code, r²SCAN single point with electric field gradients, 2 runs (4 atoms, spin-polarised): 3.9 min (3,900 k-points) and 12 min (10,164 k-points) on 16 vCPUs (Intel Xeon)."]}}